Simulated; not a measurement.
{"formula": "Tl2Pb3NpSe6", "space_group": "C2/m", "property": "magnetic ground state among collinear orders", "method": {"name": "r²SCAN+rVV10", "program": "dft", "known_error": "On compounds of Ce, Yb and the actinides in our tests, it told rightly whether a magnet has a net moment or is an antiferromagnet in 29 of 41, and gave moments to 30 of 43 that have no magnetic order."}, "notes": ["The moments are spins alone, and a site's is that within a sphere whose radius is about 0.4 of its atom's shortest bond.", "A label such as Se1 counts that element's sites, in the structure's order.", "A partly filled 5f shell has several states in r²SCAN, and a calculation can end in one that is up to 0.1 eV per atom above the lowest, with another gap and another ranking of the magnetic orders.", "The moments on neptunium are the spins alone, without the orbital moment, which opposes the spin and is usually as large or larger. The real moments on neptunium, and their order, may be quite different, or they may vanish.", "r²SCAN puts the filled 5f levels of neptunium too high and the empty ones too low, so the real gap may be much wider than r²SCAN's. The ground state leaves out spin–orbit coupling, which may narrow or close its gap."], "structure": {"cell": {"a": 7.72, "b": 13.278, "c": 7.388, "beta": 110.09}, "sites": [["Tl", "4g", 0, 0.1692, 0], ["Pb", "2c", 0, 0, 0.5], ["Pb", "4h", 0, 0.3386, 0.5], ["Np", "2b", 0, 0.5, 0], ["Se", "4i", 0.2821, 0, 0.2535], ["Se", "8j", 0.2293, 0.3518, 0.2408]], "relaxed_in": "r²SCAN+rVV10", "starting_structure": "a calculated one from the Alexandria database"}, "values": {"magnetic_order": "antiferromagnetic", "kind_of_order_is_decided_in_this_method": false, "net_moment_μB_per_formula_unit": 0.0, "site_moments_μB": {"Np": [3.12, -3.12], "Se1": [0.03, -0.03], "Se2": [0.05, -0.05]}, "list_of_orders_from_another_structure_or_filling": null}, "ground_state": {"method": "r²SCAN+rVV10", "program": "dft", "energy_above_hull_meV_per_atom": 18}, "notes_on_the_results": {"notes": ["The magnetic order is undecided, since the orders that were compared may have ended in different structures or states. The values are for the one that ends lowest. Spins are opposed in all of the Np–Np pairs at 7.39 Å and in all at 7.68 Å. With its spins parallel, the net moment is 3.00 μB per formula unit, which counts the spin outside the spheres too.", "This is the lowest state found from six collinear starts. The comparison of the orders puts this state 1.2 meV per Np below parallel spins.", "Parallel spins gain 152 meV per Np in a state that another run of the search reached, and that their final run lacks. The comparison of the orders is with that run, which has 50% of this state's k-points. Such a coarse mesh can put its energy several meV per magnetic atom off. So the difference isn't counted as a coupling of the spins, and parallel ones may lie lower still. Much of that gain may come from another filling of the f orbitals.", "Its bands and formation energy have no values with spin–orbit coupling, since the further runs for that didn't find the crystal's gap again, even without the coupling.", "The sizes of their spin moments in μB with the coupling, and in brackets without it, are: Np 2.95 (3.11)."]}}